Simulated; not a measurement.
{"formula": "C9H12F9OP", "space_group": "R3c", "property": "refractive index and optical absorption", "method": {"name": "r²SCAN+rVV10 by independent particles, moved to HSE06's gap, without excitons, local fields, phonons or spin–orbit coupling", "program": "dft", "known_error": "In our tests on three crystals of molecules or rare-gas atoms the refractive index was 6 to 9% too high, partly because their relaxed cells are denser than the measured ones."}, "notes": ["The onsets rest on HSE06's gap, which is too narrow in such crystals, and leave out excitons, which lower a real edge and so take back much of that error, or reverse it. In our two tests, that gap lay 0.3 and 0.4 eV above the measured edge of absorption.", "The remaining notes are on the crystal's structure and ground state.", "In a crystal of molecules, the gap in r²SCAN+rVV10 was typically 35 to 45% narrower than by G₀W₀ in our tests."], "caution": "The crystal's structure or ground state is in some doubt; see the notes after the results.", "structure": {"cell": {"a": 14.804, "c": 9.759}, "sites": [["C", "18b", 0.0058, 0.115, 0], ["C", "18b", 0.0244, 0.447, 0.6531], ["C", "18b", 0.0844, 0.2138, 0.9253], ["H", "18b", 0.024, 0.1162, 0.1087], ["H", "18b", 0.0624, 0.2257, 0.4305], ["H", "18b", 0.0642, 0.2113, 0.8172], ["H", "18b", 0.1777, 0.0721, 0.993], ["P", "6a", 0, 0, 0.4269], ["O", "6a", 0, 0, 0.2737], ["F", "18b", 0.0125, 0.4622, 0.7871], ["F", "18b", 0.0263, 0.3569, 0.6462], ["F", "18b", 0.1606, 0.3971, 0.9227]], "relaxed_in": "r²SCAN+rVV10", "starting_structure": "a measured one from the Crystallography Open Database"}, "values": {"refractive_index_at_long_wavelengths": 1.5, "electronic_permittivity": 2.24, "refractive_index_at_589_nm": 1.5, "refractive_index_at_589_nm_by_polarisation": {"across c": 1.5, "along c": 1.51}, "birefringence_at_long_wavelengths": 0.003, "birefringence_at_589_nm": 0.003, "abbe_number": 82, "onset_of_direct_absorption_at_1_per_μm_eV": 7.84, "onset_above_band_gap_eV": 0.38, "onset_of_direct_absorption_at_10_per_μm_eV": 9.2, "direct_absorption_at_589_nm_per_μm": 0, "efficiency_of_an_ideal_solar_cell_0.5_μm_thick_by_direct_absorption_percent": 0.0}, "ground_state": {"method": "r²SCAN+rVV10", "program": "dft", "energy_above_hull_meV_per_atom": 212, "magnetic_order": "none"}, "notes_on_the_results": {"notes": ["Every transition is moved up by 1.11 eV, which makes the least direct gap 7.46 eV, as in HSE06. That is also its band gap.", "The transition across r²SCAN+rVV10's least direct gap, at Γ, is forbidden or nearly so: its Kane energy 2|p|²/m is under 0.01 eV. The first transition at that point whose mean Kane energy is 1 eV or more lies 1.59 eV higher.", "Direct absorption that is under 1 per μm, but can still matter in a thick piece, begins at the least direct gap of 7.46 eV.", "Some polarisation reaches 1 per μm at 7.83 eV, and at 8.55 eV all of them do, a spread of 0.72 eV. By axis, it is first reached at 7.83 eV across c and 8.55 eV along c.", "Up to 14 eV, the mean ε₂, smoothed by 0.1 eV, has a peak of 3.1 at 12.5 eV.", "The remaining notes are on the crystal's structure and ground state.", "The crystal's relaxation moved far from the starting structure.", "Its volume ends 10% smaller than in the measured structure from which it began. The calculation leaves out thermal and zero-point expansion."]}, "run_times": {"this_property": ["HSE06 single point (64 atoms, 2×2×2 k-mesh): 37 s on 16 vCPUs (Intel Xeon).", "r²SCAN+rVV10 single point with independent-particle optics (64 atoms, 3×3×3 k-mesh, 283 bands, k·p interpolation between the k-points): 63 s on 16 vCPUs (Intel Xeon).", "r²SCAN+rVV10 single point with independent-particle optics (64 atoms, 3×3×3 k-mesh, 1 k-point for the optics, 110 empty bands): 46 s on 16 vCPUs (Intel Xeon).", "Together these used 39 vCPU-minutes."]}}